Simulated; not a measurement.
{"formula": "Pd4SnGe", "space_group": "Pnma", "property": "Mössbauer parameters", "of": {"nucleus": "119Sn"}, "method": {"name": "r²SCAN", "program": "dft", "known_error": "In our tests its isomer shifts missed 27 measured ones by 0.12 mm/s on average, and its splittings were typically a quarter off, and too large for tin(II)."}, "notes": ["The parameters are for atoms at rest. Velocities are for the γ ray of 23.87 keV. The splitting has the sign of eQVzz, for the excited level's tabulated quadrupole moment Q of −132 mb (Stone, IAEA, INDC(NDS)-0833, 2021).", "The isomer shift is against CaSnO₃ or SnO₂, from the density at the nucleus by a straight line that is fitted to the measured shifts of 27 sites. How well it ranks similar crystals hasn't been tested.", "Spin–orbit coupling is left out, which can move the gradients at and beside Sn. In our tests it moved some heavy elements' by next to nothing, and Bi's in Bi₂Se₃ by over half."], "structure": {"cell": {"a": 6.892, "b": 3.487, "c": 16.105}, "sites": [["Pd", "4c", 0.0107, 0.25, 0.0664], ["Pd", "4c", 0.0529, 0.25, 0.7931], ["Pd", "4c", 0.1295, 0.25, 0.5511], ["Pd", "4c", 0.1277, 0.25, 0.3452], ["Sn", "4c", 0.2578, 0.25, 0.1885], ["Ge", "4c", 0.2517, 0.25, 0.9436]], "relaxed_in": "r²SCAN", "starting_structure": "a calculated one from the Alexandria database"}, "values": {"sites": {"Sn": {"isomer_shift_mm_per_s": 1.66, "quadrupole_splitting_mm_per_s": -1.09, "Vzz_1e21_V_per_m2": 12.8, "asymmetry": 0.4, "Vzz_axis": "along b"}}}, "ground_state": {"method": "r²SCAN", "program": "dft", "energy_above_hull_meV_per_atom": 11, "magnetic_order": "none"}, "notes_on_the_results": {"notes": ["By Löwdin's projections, Sn's valence shell holds 1.38 s and 2.69 p electrons, of which the p orbital along the axis of Vzz holds 0.82 electrons, and the two across it 0.93 each on average. These counts move charge from anions to cations, so they compare only between sites with like neighbours, and to about 0.03 electron. In our tests an imbalance of under 0.2 electron followed the gradient poorly. In a few test crystals an s electron was worth about +3.6 mm/s of shift, and a p electron −0.4."]}, "run_times": {"this_property": ["r²SCAN single point with electric field gradients, 2 runs (24 atoms): 48 s (252 k-points) and 1.7 min (504 k-points) on 16 vCPUs (Intel Xeon).", "r²SCAN single point (24 atoms, 252 k-points): 81 s on 16 vCPUs (Intel Xeon).", "Together these used 61 vCPU-minutes."]}}